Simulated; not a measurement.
{"formula": "TiVW", "space_group": "P-1", "property": "relaxed structure and formation energy", "method": {"name": "r²SCAN", "program": "dft", "known_error": "On alloys and other crystals with few anions or none in our tests, it missed measured formation enthalpies by 0.05 eV per atom and volumes by 1.5% on average. Its competing phases and elements may have used any of our builds. Put on one zero, their energies agreed within 0.13 meV per atom in nine of ten, but about one magnetic run in fifty ended in another state."}, "notes": ["A learned potential took the relaxation's first steps, and DFT finished it. No distortion of lower symmetry was looked for, except any that an order of spins or orbitals brings, so the crystal may be unstable against one.", "The values with spin–orbit coupling rest on a further run, with no atom moved and the spins started along c. All the others leave it out.", "The hull is built from a list of measured and predicted phases of these elements, in the same method. Most of those were relaxed by a learned potential and then loosely by DFT, which in a few left the potential's cell as it was.", "In our tests the cohesive energies of 22 transition metals missed by 0.4 eV per atom on average, and a compound carries its elements' errors in proportion.", "The states at the Fermi level are averaged over about 0.1 eV.", "The crystal's structure is within 0.1 Å of space group C2/m.", "The formation energy is relative to ω-Ti (lower in r²SCAN than its usual form), bcc V and bcc W.", "Our list of phases has no other structure of this formula, so none was compared."], "caution": "Some of these results are doubtful; see the notes after them.", "structure": {"cell": {"a": 2.722, "b": 2.751, "c": 13.143, "alpha": 89.22, "beta": 89.17, "gamma": 69.27}, "sites": [["Ti", "2i", 0.2224, 0.2295, 0.4056], ["V", "2i", 0.2443, 0.2453, 0.0748], ["W", "2i", 0.2657, 0.2614, 0.7658]], "relaxed_in": "r²SCAN", "before_relaxation": {"source": "a calculated one from the Alexandria database", "space_group": "Cmme", "cell": {"a": 3.117, "b": 4.515, "c": 13.221}, "sites": [["Ti", "4g", 0, 0.25, 0.0944], ["V", "4g", 0, 0.25, 0.4249], ["W", "4g", 0, 0.25, 0.7352]]}}, "values": {"formation_energy_eV_per_atom": 0.016, "energy_above_hull_meV_per_atom": 72, "cohesive_energy_eV_per_atom": 5.76, "band_gap_eV": 0.0, "states_at_fermi_level_per_eV_per_atom": 1.1, "unenhanced_sommerfeld_coefficient_mJ_per_K2_per_mol_of_atoms": 2.58, "density_g_per_cm3": 10.2, "volume_Å3_per_atom": 15.33, "magnetic_order": "antiferromagnetic", "kind_of_order_is_decided_in_this_method": true, "net_moment_μB_per_formula_unit": 0.0, "formation_energy_with_spin_orbit_eV_per_atom": 0.022, "band_gap_with_spin_orbit_eV": 0.0, "states_at_fermi_level_with_spin_orbit_per_eV_per_atom": 1.11, "dimensions_of_bonding": 3, "is_polar": false, "nearest_neighbours_Å": {"V–V": 2.51, "V–W": 2.61, "Ti–Ti": 2.72}, "neighbours": {"Ti": "9 Ti at 2.72 to 3.18 Å and 4 W (2 at 2.74, 1 at 3.18 and 1 at 3.19 Å)", "V": "10 V at 2.51 to 3.11 Å and 4 W (2 at 2.61, 1 at 3.07 and 1 at 3.08 Å)", "W": "4 V (2 at 2.61, 1 at 3.07 and 1 at 3.08 Å), 6 W (2 at 2.72, 2 at 2.75 and 2 at 3.11 Å) and 4 Ti (2 at 2.74, 1 at 3.18 and 1 at 3.19 Å)"}, "lowest_mixture_of_other_formulas": [{"formula": "V4W5", "space_group": "C2/m", "share_of_atoms": 0.6, "formation_energy_eV_per_atom": -0.09, "structure_is_from": "OQMD"}, {"formula": "Ti", "share_of_atoms": 0.3}, {"formula": "TiV2", "space_group": "I4/mmm", "share_of_atoms": 0.1, "formation_energy_eV_per_atom": -0.016, "structure_is_from": "Alexandria"}], "energy_above_that_mixture_meV_per_atom": 72}, "notes_on_the_results": {"notes": ["The crystal's relaxation began in space group Cmme with 6 atoms in the primitive cell, and didn't keep that symmetry.", "Only some starts reach its moments, and DFT often gives such a metal moments that the real one lacks, so this one's may not be real."]}, "run_times": {"relaxation_and_ground_state": ["The learned potential PET-OMat, first guess at the structure, which DFT may not use (6 atoms): 9 s on 4 vCPUs (AMD EPYC).", "r²SCAN single point, 24 runs: from 9 s (6 atoms, 392 k-points, light settings) to 69 s (12 atoms, 196 k-points, spin-polarised, light settings) on 4 vCPUs (Intel Xeon), summing to 14 min.", "r²SCAN single point, 4 runs: from 6 s (12 atoms, 192 k-points, light settings) to 37 s (12 atoms, 512 k-points, spin-polarised) on 16 vCPUs (Intel Xeon), summing to 1.8 min.", "r²SCAN relaxation (6 atoms, 384 k-points, 6 steps): 24 s on 4 vCPUs (Intel Xeon).", "r²SCAN relaxation, 4 runs (spin-polarised): from 27 s (6 atoms, 384 k-points, 10 steps) to 2.6 min (12 atoms, 512 k-points, 4 steps) on 16 vCPUs (Intel Xeon), summing to 4.8 min.", "r²SCAN single point with band energies, 2 runs (12 atoms, 512 k-points, spin-polarised): 87 s (bands at 309 k-points) and 2.8 min (bands at 310 k-points) on 16 vCPUs (Intel Xeon).", "r²SCAN single point with density of states (12 atoms, 108 k-points, 864-point k-mesh for the density of states, spin-polarised): 34 s on 16 vCPUs (Intel Xeon).", "r²SCAN+SOC single point with density of states (12 atoms, 108 k-points, 864-point k-mesh for the density of states): 3.0 min on 16 vCPUs (Intel Xeon).", "Together these used 4.8 vCPU-hours."]}}